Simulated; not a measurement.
{"formula": "RbBi2", "space_group": "Fd-3m", "property": "electric field gradients and quadrupole couplings", "method": {"name": "r²SCAN+rVV10", "program": "dft", "known_error": "In our tests on 74 crystals, 83 quadrupole couplings of various elements lay typically 10% from the measured ones, and within 25% four times in five, though small ones can be far off."}, "notes": ["The gradients are for atoms at rest. Vzz is the tensor's principal value of largest size. A coupling is the size of eQVzz/h, for the isotope's tabulated quadrupole moment Q (Stone, IAEA, INDC(NDS)-0833, 2021, and for Bi arXiv:2503.19488). The gradients are calculated with harder PAW data than usual, which can change the gradients at elements other than Bi by about a tenth.", "Spin–orbit coupling is left out, which can move the gradients at and beside Bi. In our tests it moved some heavy elements' by next to nothing, and Bi's in Bi₂Se₃ by over half."], "structure": {"origin_choice": 2, "cell": {"a": 9.554}, "sites": [["Rb", "8a", 0.125, 0.125, 0.125], ["Bi", "16d", 0.5, 0.5, 0.5]], "relaxed_in": "r²SCAN+rVV10", "starting_structure": "a calculated one from the Materials Project"}, "values": {"sites": {"Rb": {"Vzz_1e21_V_per_m2": 0.0}, "Bi": {"Vzz_1e21_V_per_m2": 53.3, "asymmetry": 0.0, "Vzz_axis": "along ⟨111⟩", "isotope": "209Bi", "quadrupole_coupling_size_MHz": 544, "highest_NQR_line_MHz": 90.7}}}, "ground_state": {"method": "r²SCAN+rVV10", "program": "dft", "energy_above_hull_meV_per_atom": 0, "magnetic_order": "none"}, "notes_on_the_results": {"notes": ["Among the atoms of Bi, Vzz lies along 4 different directions.", "By Löwdin's projections, Bi's p orbital along the axis of Vzz holds 0.91 electrons, and the two across it 1.25 each on average. These counts move charge from anions to cations, so they compare only between sites with like neighbours, and to about 0.03 electron. In our tests such counts followed large changes of a gradient, but not always those of about 10%."]}, "run_times": {"this_property": ["r²SCAN+rVV10 single point with electric field gradients, 2 runs (6 atoms, 800 eV cutoff): 25 s (1,024 k-points) and 52 s (12×12×12 k-mesh) on 4 vCPUs (AMD EPYC).", "r²SCAN+rVV10 single point (6 atoms, 432 k-points): 10 s on 4 vCPUs (AMD EPYC).", "Together these used 5.8 vCPU-minutes."]}}